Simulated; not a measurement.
{"series": "SiHCl3* → SiHCl2* + Cl* on Mo₃Si(110)", "what_changes": "the layer that covers the face", "about": "These values are gathered from the members' own records, and the series may have further members that aren't given here. A pair of members is compared in the methods that have both. The methods disagree on it if two put it in opposite orders, each by more than any stated margin, and it's otherwise too close to tell if one is within that margin. Signs are counted likewise. A percentage is null where the mean size is within the margin. Agreement between methods doesn't show that they're right.", "quantities": [{"quantity": "the top above the free molecule, in eV", "methods_and_checks": ["Plane-wave PAW DFT. rev-vdW-DF2 made the structures and vibrations, from starts that learned potentials proposed, and r²SCAN+rVV10, optB88-vdW and RPBE are single points on those structures. optB88-vdW is close kin to rev-vdW-DF2, so their agreement shows little. RPBE has no dispersion, so it binds large fragments too weakly, to the slab and to each other. A star marks what is adsorbed. Energies are electronic, with no zero-point energy unless they say so. PET-MAD ran with D3 dispersion. A covered cell keeps its whole layer, and no barrier to getting through that is counted. Against 15 barriers of small molecules on Ru, Rh, Ir and NiAl, derived from measurements (three are those of functionals that match molecular beams, one of them RPBE), the mean absolute error was 0.41 eV (46% of the mean size) in rev-vdW-DF2, 0.50 (55%) in r²SCAN+rVV10, 0.35 (39%) in optB88-vdW and 0.16 (18%) in RPBE. On average rev-vdW-DF2 put the 7 from the gas 0.56 eV (77%) too low, the 5 splittings on the surface 0.29 eV (31%) too low and the 3 recombinations 0.28 eV (22%) too high. In rev-vdW-DF2, 29 differences between them of over 0.2 eV (0.87 on average) were 58% off, and 86% had the right sign. So rev-vdW-DF2 missed our pass mark (0.2 eV and 25%, with differences under 50% off and 85% right in sign). RPBE met it. Trends between faces are barely tested. No measured case had a halogen, a precursor or a large ligand, or was on Mo or a silicide. That check is of clean faces. Among spectators only two values were checked, water's binding among O on Ru and CO's barrier to burning among O on Rh (with 0.44 of a layer, against the measured 0.5), and the mean absolute error was 0.18 eV (20% of the mean size) in rev-vdW-DF2, 0.33 (37%) in r²SCAN+rVV10, 0.18 (21%) in optB88-vdW and 0.27 (30%) in RPBE. These are too few for a pass."], "members": [{"member": "none", "note": "The reactants are still whole on both sides of this saddle, so it only changes how they're bound.", "rev-vdW-DF2": -0.48, "r²SCAN+rVV10": -0.51, "optB88-vdW": -0.54, "RPBE": 0.29}, {"member": "CO*, 4 in the cell, or 3.0 a nm²", "note": "The reactants are still whole on both sides of this saddle, so it only changes how they're bound. Its own record lists doubts.", "rev-vdW-DF2": -0.46, "r²SCAN+rVV10": -0.47, "optB88-vdW": -0.53, "RPBE": 0.5}, {"member": "PF3*, 5 in the cell, or 3.7 a nm²", "note": "Its own record lists doubts.", "r²SCAN+rVV10": 0.15, "optB88-vdW": -0.01, "RPBE": 1.53}, {"member": "I*, 8 in the cell, or 5.9 a nm²", "note": "On the lowest proposed path DFT couldn't converge this step's saddle, so the barrier is only an estimate, which may be too high or too low. Its own record lists doubts. ", "rev-vdW-DF2": 1.63, "r²SCAN+rVV10": 1.88, "optB88-vdW": 1.66, "RPBE": 3.45}, {"member": "Cl*, 12 in the cell, or 8.9 a nm²", "note": "The saddle's mode hardly changes the reacting Cl–Si distance, so it's mainly another motion, such as a turn, a slide or an approach to the slab. Its own record lists doubts. ", "rev-vdW-DF2": 2.89, "r²SCAN+rVV10": 3.14, "optB88-vdW": 3.04, "RPBE": 5.0}, {"member": "Si*, 12 in the cell, or 8.9 a nm²", "rev-vdW-DF2": 0.22, "r²SCAN+rVV10": 0.3, "optB88-vdW": 0.15, "RPBE": 1.12}]}]}